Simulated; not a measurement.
{"formula": "SrGd2O4", "space_group": "Pnma", "property": "surface energy and band edges", "of": {"face": "(1 0 1)", "termination": "Gd, with SrO2 at 0.53 Å beneath it as cut"}, "method": {"name": "r²SCAN on a slab, with HSE06 for the band edges that are marked so", "program": "dft"}, "notes": ["The cut breaks 14.6 Gd–O (2.29 to 2.41 Å) and 11.0 Sr–O (2.72 to 2.74 Å) bonds per nm², for the two new faces together.", "The slab is bare and stoichiometric. A learned potential (PET-OMat, with Tb for Gd) chose its cut and starting positions, from which r²SCAN relaxed it, with its middle held.", "The remaining notes are on the crystal's structure and ground state.", "The gap in r²SCAN is typically 20 to 30% too narrow, by our tests.", "r²SCAN can choose the wrong magnetic order, or give one to a crystal that really has none."], "caution": "Some of these results are doubtful; see the notes after them.", "values": {"surface_energy_J_per_m2": null, "ionisation_energy_eV": null, "electron_affinity_eV": null}, "structure": {"cell": {"a": 10.131, "b": 3.47, "c": 12.054}, "sites": [["Sr", "4c", 0.2508, 0.25, 0.1487], ["Gd", "4c", 0.4176, 0.25, 0.3888], ["Gd", "4c", 0.4255, 0.25, 0.8875], ["O", "4c", 0.009, 0.25, 0.2841], ["O", "4c", 0.1302, 0.25, 0.5185], ["O", "4c", 0.2146, 0.25, 0.8195], ["O", "4c", 0.4273, 0.25, 0.5794]], "relaxed_in": "r²SCAN", "starting_structure": "a measured one from the Crystallography Open Database", "slab": {"atoms": 84, "thickness_A": 23.3, "surface_cell": {"a": 3.47, "b": 15.75, "gamma": 90.0}}}, "ground_state": {"method": "r²SCAN", "program": "dft", "energy_above_hull_meV_per_atom": 0, "magnetic_order": "antiferromagnetic"}, "notes_on_the_results": {"notes": ["The slab, or the cell that it's set against, may not have kept the crystal's state of spins and orbitals, since the slab has under a quarter of that cell's gap. So its figures are unreliable, and none is given as a value."], "on_the_method": {"known_error": "None applies, since it gives no value."}}, "run_times": {"this_property": ["The learned potential PET-OMat, first guess at the structure, which DFT may not use (28 atoms): 8 s on 4 vCPUs (Intel Xeon).", "The learned potential PET-OMat, screening and relaxations of candidate slabs, 4 runs: from 58 s (at most 96 atoms, 1 face) to 8.0 min (at most 200 atoms, 7 faces) on 16 vCPUs, summing to 13 min.", "r²SCAN relaxation in a fixed cell, 6 runs (spin-polarised, cell with vacuum): from 4.8 min (28 atoms, 10 k-points, 8 steps) to 80 min (84 atoms, 14 k-points, 8 steps) on 16 vCPUs, summing to 3.6 h.", "r²SCAN single point, 3 runs (28 atoms, spin-polarised): from 93 s (24 k-points) to 4.1 min (12 k-points, cell with vacuum) on 4 vCPUs (AMD EPYC), summing to 8.5 min.", "r²SCAN single point, 12 runs (spin-polarised): from 33 s (28 atoms, 36 k-points) to 29 min (84 atoms, 18 k-points, cell with vacuum) on 16 vCPUs, summing to 1.7 h.", "r²SCAN single point (84 atoms, 64 k-points, spin-polarised, cell with vacuum): 49 min on 32 vCPUs (AMD EPYC).", "r²SCAN single point with band energies, 3 runs (bands at 23 k-points, spin-polarised, cell with vacuum): from 10 min (56 atoms, 12 k-points) to 59 min (84 atoms, 18 k-points) on 16 vCPUs (AMD EPYC), summing to 1.7 h.", "r²SCAN single point with band energies, 2 runs (28 atoms, bands at 1 k-point, spin-polarised): 98 s (12 k-points) and 2.0 min (24 k-points) on 4 vCPUs (AMD EPYC).", "HSE06 single point with band energies (28 atoms, 12 k-points, bands at 1 k-point, spin-polarised): 7.3 min on 16 vCPUs (AMD EPYC).", "HSE06 single point, 2 runs (spin-polarised, cell with vacuum): 24 min (28 atoms, 8 k-points) and 51 min (56 atoms, 4 k-points) on 16 vCPUs (AMD EPYC).", "HSE06 single point (56 atoms, 10 k-points, spin-polarised, cell with vacuum): 87 min on 32 vCPUs (AMD EPYC).", "Together these used 210 vCPU-hours.", "These runs were for 4 cuts of its faces together."]}}